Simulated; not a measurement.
{"formula": "TiRhIn5", "space_group": "P4/mmm", "property": "Bader charges", "method": {"name": "r²SCAN, with Bader's analysis of the density", "program": "our DFT code", "known_error": "In our tests on over 100 crystals, our DFT code's and VASP's mean charges of an element differed by 0.01 e in the median, and by about 0.3 e at most, in perchlorates, where our DFT code's match a calculation with all the electrons."}, "notes": ["Sites are numbered by element in the order of the structure's list, and are given only where an element's atoms differ by 0.05 e or more.", "A Bader charge is not an oxidation state: in a salt it's usually smaller, and in an alloy it also counts how the atoms share the space.", "Our own script averages the atoms' charges, and gives any maximum of the density on a bond between two like atoms of a non-metal or metalloid to those atoms.", "Electrons between the atoms, as in an electride, count as an atom's unless the density has a maximum there.", "The remaining notes are on the crystal's structure and ground state.", "r²SCAN can give a metal moments that are too large, or that the real one lacks, and can choose the wrong order."], "structure": {"cell": {"a": 4.524, "c": 7.167}, "sites": [["Ti", "1a", 0, 0, 0], ["Rh", "1b", 0, 0, 0.5], ["In", "1c", 0.5, 0.5, 0], ["In", "4i", 0, 0.5, 0.2891]], "relaxed_in": "r²SCAN", "starting_structure": "a calculated one from the Alexandria database"}, "values": {"mean_charges_e": {"Ti": 1.08, "Rh": -0.96, "In": -0.02}, "charges_of_unlike_sites_e": {"In1": -0.41, "In2": 0.07}, "mean_basin_volumes_Å3": {"Ti": 13.8, "Rh": 20.7, "In": 22.4}}, "ground_state": {"method": "r²SCAN", "program": "our DFT code", "energy_above_hull_meV_per_atom": 74, "magnetic_order": "antiferromagnetic"}, "run_times": {"this_property": ["Our DFT code, r²SCAN single point with Bader charges (14 atoms, 384 k-points, spin-polarised): 35 s on 16 vCPUs (AMD EPYC)."]}}